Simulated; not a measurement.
{"formula": "Rb2Au2UTe4", "space_group": "C2/m", "property": "Mössbauer parameters", "of": {"nucleus": "197Au"}, "method": {"name": "r²SCAN+rVV10", "program": "dft", "known_error": "Those of linear gold(I) were 11 to 38% too small, and those of square-planar gold(III) up to 1.9 mm/s off, most of all where the measured one is near zero. These runs use the DFT code's usual PAW data, as the ground state did."}, "notes": ["The hyperfine field rests on the calculated magnetic order, leaves out its orbital and dipolar parts, which can be as large, and isn't given as a value. It has hardly been tested at this nucleus, and may be several times off.", "Spin–orbit coupling is left out, which can move the gradients at and beside Au, U and Te. In our tests it moved some heavy elements' by next to nothing, and Bi's in Bi₂Se₃ by over half.", "The gradients are those of the magnetic state, whose order, uneven filling of the orbitals or slight distortion can give a site a gradient or an asymmetry that the structure's symmetry forbids.", "The remaining notes are on the crystal's structure and ground state.", "A partly filled 5f shell has several states in r²SCAN, and a calculation can end in one that is up to 0.1 eV per atom above the lowest, with another gap and another ranking of the magnetic orders. In our tests, r²SCAN's volumes for metals with moments on uranium ran from 4% too small to 7% too large.", "DFT can miss strong correlation in the 5f bands of uranium, so the real states at the Fermi level may be quite different.", "r²SCAN+rVV10 can give a metal moments that are too large, or that the real one lacks, and can choose the wrong order."], "caution": "The crystal's structure or ground state is in some doubt; see the notes after the results.", "structure": {"cell": {"a": 17.645, "b": 4.586, "c": 8.152, "beta": 111.48}, "sites": [["Rb", "4i", 0.1413, 0, 0.5925], ["Au", "4i", 0.3676, 0, 0.7809], ["U", "2a", 0, 0, 0], ["Te", "4i", 0.1939, 0, 0.1506], ["Te", "4i", 0.4829, 0, 0.2434]], "relaxed_in": "r²SCAN+rVV10", "starting_structure": "a calculated one from the Alexandria database"}, "values": {"sites": {"Au": {"isomer_shift_mm_per_s": null, "quadrupole_splitting_mm_per_s": 4.23, "Vzz_1e21_V_per_m2": 39.3, "asymmetry": 0.29, "Vzz_axis": "at 83° to its shortest bond (to Te)", "contact_hyperfine_field_T": null}}}, "ground_state": {"method": "r²SCAN+rVV10", "program": "dft", "energy_above_hull_meV_per_atom": 27, "magnetic_order": "antiferromagnetic"}, "notes_on_the_results": {"notes": ["The parameters are for atoms at rest. Velocities are for the γ ray of 77.3 keV. The splitting has the sign of eQVzz, for the ground level's tabulated quadrupole moment Q of +547 mb (Stone, IAEA, INDC(NDS)-0833, 2021).", "At Au the isomer shift comes out as +1.61 mm/s.", "At Au the calculation gives a contact hyperfine field of size 3.8 T.", "By Löwdin's projections in the DFT code, Au's d orbitals hold 9.73 electrons, and dxy + dx²−y² − (dxz + dyz)/2 − dz² is −0.07, with z along the axis of Vzz. These counts move charge from anions to cations, so they compare only between sites with like neighbours, and to about 0.03 electron. A positive imbalance makes Vzz more positive, but uneven p orbitals, which aren't counted, often outweigh it.", "The isomer shift is against a source in Pt, from the density at the nucleus by a straight line that is fitted to the measured shifts of 12 sites. It misses those by nearly a fifth of their range, so the shift isn't given as a value.", "The remaining notes are on the crystal's structure and ground state.", "The ground state's moments on uranium are the spins alone, without the orbital moments that spin–orbit coupling brings. The real moments on uranium, and their order, may be quite different, and in many such metals they vanish."]}, "run_times": {"this_property": ["r²SCAN+rVV10 single point with electric field gradients (18 atoms, 400 k-points, spin-polarised): 11 min on 16 vCPUs (Intel Xeon).", "r²SCAN+rVV10 single point with electric field gradients on a coarser k-mesh as a check (18 atoms, 180 k-points, spin-polarised): 4.1 min on 16 vCPUs (Intel Xeon).", "r²SCAN+rVV10 single point (18 atoms, 216 k-points, spin-polarised): 8.6 min on 16 vCPUs (Intel Xeon).", "Together these used 6.3 vCPU-hours."]}}